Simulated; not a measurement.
{"formula": "Ca2Mg3Ga2", "space_group": "C2/m", "property": "optical response and colour of a metal", "method": {"name": "r²SCAN", "program": "dft", "known_error": "In our tests on 21 metals, its reflectance near 633 nm missed the measured one by 4 percentage points in the median, but by 19 to 28 in copper, TiN and AuAl₂, and in an earlier test by 38 in VN."}, "notes": ["The spectrum is that of independent particles, without local fields or spin–orbit coupling. The free electrons' damping isn't calculated, but taken as 0.1 eV. The transitions between bands are smeared by 0.1 eV, and their lifetimes, which would smooth peaks and dips, are left out.", "A reflectance is a flat surface's at normal incidence, and the colour is that of its mirror reflection in daylight. They and ε are means over polarisations. The film is free-standing and has that mean ε, and the sunlight is AM1.5G. The sphere is far smaller than the wavelength, and a value for a range is a mean over photon energy.", "The lowest plasmon is taken as the first energy at which ε₁ rises through zero with an ε₂ under 2, or under 5 if that zero is sharp. The strongest peak of energy loss can lie far higher. Over 8 eV ε₁ often grazes zero, so the plasmon can be many eV wide, and another zero could have counted. Its energy hasn't been tested against measurement."], "structure": {"cell": {"a": 10.817, "b": 4.546, "c": 7.167, "beta": 101.82}, "sites": [["Ca", "4i", 0.3752, 0, 0.6406], ["Mg", "2a", 0, 0, 0], ["Mg", "4i", 0.3171, 0, 0.1306], ["Ga", "4i", 0.0882, 0, 0.6621]], "relaxed_in": "r²SCAN", "starting_structure": "a calculated one from the Alexandria database"}, "values": {"unscreened_plasma_energy_of_free_electrons_eV": 4.39, "least_unscreened_plasma_energy_over_polarisations_eV": 2.73, "polarisation_of_plasmon_and_onset": "in the direction in which the crystal conducts best", "lowest_plasmon_eV": 11.57, "interband_onset_eV": null, "reflectance_percent": {"450 nm": 61, "550 nm": 69, "633 nm": 70, "650 nm": 70}, "permittivity_at_633_nm": {"ε1": -13, "ε2": 16}, "interband_ε2": {"0.5 eV": 68, "0.75 eV": 41, "1 eV": 39, "1.25 eV": 31, "1.5 eV": 26, "2 eV": 15, "3 eV": 7.5, "5 eV": 3.9}, "plasmonic_quality_−ε1/ε2_at_633_nm": 0.79, "colour_CIELAB": {"L*": 86, "a*": -2, "b*": 6, "C*": 6}, "sunlight_absorbed_by_an_opaque_piece_percent": 31, "daylight_through_a_10_nm_film_percent": 29, "width_of_hyperbolic_range_eV": 0.0, "absorption_of_a_small_sphere_in_water_um2_per_um3": {"400 to 700 nm": 22, "700 to 1350 nm": 3.8}, "mean_interband_ε2_from_800_to_2500_nm": 39}, "ground_state": {"method": "r²SCAN", "program": "dft", "energy_above_hull_meV_per_atom": 33, "magnetic_order": "none"}, "notes_on_the_results": {"notes": ["The free electrons' plasma energy is 4.39 eV (5.3 at 42° from c, 4.8 along b and 2.7 at 31° from a). The plasmon is given for light polarised in the direction in which the crystal conducts best. With the transitions between bands, the lowest plasmon lies at 11.57 eV, where that polarisation's ε₁ rises through zero and ε₂, with the free electrons' part, is 0.19.", "For light polarised in the direction in which the crystal conducts best, the ε₂ of the transitions between bands is already over 1 at 0.3 eV, the lowest energy that is looked at, so no onset is given. A clear window, in which it stays under 1 just above the plasmon, is looked for only where the plasmon lies under 5 eV.", "At 633 nm, by axis, ε is −17 + 11i at 50° from c, −13 + 22i at 38° from a and −9.0 + 15i along b. Depending on the polarisation, the reflectance runs from 63 to 79%, a contrast of 15 points by the unrounded values.", "The absorption of a small sphere of it in water has no strong, clear peak between 0.5 and 5 eV, but rises to 143 μm² per μm³ by 5 eV. The sphere's plasmon needs ε₁ near −3.5 and a small ε₂.", "From 0.64 eV to 1.56 eV, ε₁ is negative for one polarisation and positive for another. But to count as hyperbolic it has to be larger in size than ε₂ in both, and no such range is 0.05 eV wide. Within that stretch it comes nearest at 0.85 eV, where ε is −49 + 71i at 37° from c and 15 + 32i at 25° from a."]}, "run_times": {"this_property": ["r²SCAN single point with independent-particle optics (7 atoms, 384 k-points, 98 bands, k·p interpolation between the k-points): 2.6 min on 4 vCPUs (Intel Xeon)."]}}